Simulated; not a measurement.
{"formula": "Sr2MnN2", "space_group": "C2/m", "property": "magnetic ground state among collinear orders", "method": {"name": "r²SCAN", "program": "dft", "known_error": "On insulators without a U in our tests, it told rightly whether a magnet has a net moment or is an antiferromagnet in 124 of 135, missed measured ordered moments by 0.4 μB on average, and gave an order to 9 of 22 that really have none. Its competing phases and elements may have used any of our builds. Put on one zero, their energies agreed within 0.13 meV per atom in nine of ten, but about one magnetic run in fifty ended in another state."}, "notes": ["The moments are spins alone, and a site's is that within a sphere whose radius is about 0.4 of its atom's shortest bond.", "A label such as N1 counts that element's sites, in the structure's order."], "caution": "Some of these results are doubtful; see the notes after them.", "values": {"magnetic_order": "antiferromagnetic", "kind_of_order_is_decided_in_this_method": true, "net_moment_μB_per_formula_unit": 0.0, "site_moments_μB": {"Mn": [2.04, -2.04], "N1": [0.04, -0.04]}, "list_of_orders": [{"order": "the ground state's order (spins opposed in all of the Mn–Mn pairs at 2.50 Å, none at 4.84 Å, none at 5.24 Å and none at 7.06 Å)", "energy_meV_per_magnetic_atom": -143}, {"order": "spins opposed in all of the Mn–Mn pairs at 2.50 Å, all at 4.84 Å, none at 5.24 Å and all at 7.06 Å", "energy_meV_per_magnetic_atom": -138}, {"order": "spins opposed in all of the Mn–Mn pairs at 2.50 Å, half at 4.84 Å, half at 5.24 Å and all at 7.06 Å", "energy_meV_per_magnetic_atom": -136}, {"order": "spins opposed in all of the Mn–Mn pairs at 2.50 Å, half at 4.84 Å, half at 5.24 Å and none at 7.06 Å", "energy_meV_per_magnetic_atom": -135}, {"order": "parallel spins", "energy_meV_per_magnetic_atom": 0}]}, "structure": {"cell": {"a": 11.427, "b": 5.367, "c": 6.86, "beta": 120.07}, "sites": [["Sr", "4i", 0.0316, 0, 0.2722], ["Sr", "4i", 0.3195, 0, 0.8806], ["Mn", "4i", 0.3738, 0, 0.3729], ["N", "4i", 0.2, 0, 0.1443], ["N", "4i", 0.488, 0, 0.6957]], "relaxed_in": "r²SCAN", "starting_structure": "a calculated one from the Alexandria database"}, "ground_state": {"method": "r²SCAN", "program": "dft", "energy_above_hull_meV_per_atom": 34}, "notes_on_the_results": {"notes": ["By their coarse meshes of k-points, the list's energies can be several meV off.", "Spins are opposed in all of the Mn–Mn pairs at 2.51 Å. The spins form alternating (101) layers, 2.1 Å apart.", "This is the lowest state found from 18 collinear starts. The list's distances and energies, per Mn, are from rougher runs with fewer k-points, on the structure relaxed from parallel spins. With the two compared states relaxed and with the full k-points, this state lies 201 meV per Mn below parallel spins. The list leaves out further states, from −134 up. In the list, the state at 0 is a metal.", "Without a U, the gap in r²SCAN of a compound with moments on an open d shell can be several times too narrow."]}}